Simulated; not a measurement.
{"formula": "LaN", "space_group": "F-43m", "property": "relaxed structure and formation energy", "method": {"name": "r²SCAN", "program": "dft", "known_error": "On compounds other than oxides and halides in our tests, it missed measured formation enthalpies by 0.06 eV per atom and volumes by 1.6% on average. Its competing phases and elements may have used any of our builds. Put on one zero, their energies agreed within 0.13 meV per atom in nine of ten, but about one magnetic run in fifty ended in another state."}, "notes": ["A learned potential took the relaxation's first steps, and DFT finished it. No distortion of lower symmetry was looked for, except any that an order of spins or orbitals brings, so the crystal may be unstable against one.", "The hull is built from a list of measured and predicted phases of these elements, in the same method. Most of those were relaxed by a learned potential and then loosely by DFT, which in a few left the potential's cell as it was.", "The formation energy is relative to double hcp La and N₂ molecules.", "The gap in r²SCAN is typically 20 to 30% too narrow, by our tests."], "caution": "Some of these results are doubtful; see the notes after them.", "values": {"formation_energy_eV_per_atom": -1.438, "energy_above_hull_meV_per_atom": 93, "cohesive_energy_eV_per_atom": 5.8, "band_gap_eV": 1.51, "gap_is_direct": false, "least_direct_gap_eV": 2.51, "density_g_per_cm3": 5.77, "volume_Å3_per_atom": 22.01, "magnetic_order": "none", "dimensions_of_bonding": 3, "is_polar": false, "nearest_neighbours_Å": {"La–N": 2.43}, "neighbours": {"La": "4 N at 2.43 Å and 12 La at 3.96 Å [LaN₄ tetrahedron]", "N": "4 La at 2.43 Å"}, "lowest_mixture_of_other_formulas": [{"formula": "La6N5", "space_group": "C2/m", "share_of_atoms": 0.786, "formation_energy_eV_per_atom": -1.408, "structure_is_from": "Alexandria"}, {"formula": "LaN2", "space_group": "C2/c", "share_of_atoms": 0.214, "formation_energy_eV_per_atom": -1.047, "structure_is_from": "OQMD"}], "energy_above_that_mixture_meV_per_atom": -108}, "measured": ["Measured on LaN (Fm-3m): cohesive energy 289 kcal/mol (six-coordinate structure).", "Measured on LaN (Fm-3m): cohesive energy 289 kcal/mol, or 6.27 eV per atom (six-coordinate structure).", "Measured on LaN (Fm-3m): cohesive energy 1205 kJ/mol (heats of formation).", "Measured on LaN (cubic, Fm-3m): density 6.9 g/cm³ (theoretical).", "Measured on LaN (cubic, Fm-3m): density 6.73 g/cm³ (298 K).", "Measured on LaN (Fm-3m): density 6.9 g/cm³ (X-ray density).", "Measured on LaN (Fm-3m): formation enthalpy -72 kcal/mol (298 K).", "Measured on LaN (NaCl type, Fm-3m): formation enthalpy -72 kcal/mol.", "Measured on LaN (Fm-3m): volume 18.50 Å³/atom (diffraction).", "Measured on LaN (Fm-3m): volume 18.30 Å³/atom (diffraction)."], "structure": {"cell": {"a": 5.605}, "sites": [["La", "4a", 0, 0, 0], ["N", "4c", 0.25, 0.25, 0.25]], "relaxed_in": "r²SCAN", "before_relaxation": {"source": "a calculated one from the Open Quantum Materials Database", "space_group": "F-43m", "cell": {"a": 5.579}, "sites": [["La", "4a", 0, 0, 0], ["N", "4c", 0.25, 0.25, 0.25]]}}, "notes_on_the_results": {"notes": ["Through its 4 N, La shares corners with 12 La (La–N–La 109°).", "The crystal lies 93 meV per atom above another structure of this formula, one from our own calculations in space group I4mm. That structure has a formation energy of −1.531 eV per atom and 18.8 Å³ per atom, and is listed with 2 atoms in its primitive cell. On its own mesh of k-points, that structure's gap is 0.2 eV in r²SCAN (a full calculation, which looks between those k-points, may find it up to 1 eV narrower, or closed).", "Another structure of this formula, a measured one (COD 1537959) in space group Fm-3m, lies 81 meV per atom below the crystal.", "No moments survive from a start with parallel spins.", "The band gap is indirect, from X to Γ. The least direct gap lies at X."]}, "run_times": {"relaxation_and_ground_state": ["The learned potential PET-MAD, first guess at the structure, which DFT may not use (2 atoms): 9 s on 4 vCPUs (Intel Xeon).", "r²SCAN single point, 2 runs (2 atoms): 4 s (1,024 k-points) and 5 s (6×6×6 k-mesh, spin-polarised) on 4 vCPUs (Intel Xeon).", "r²SCAN relaxation (2 atoms, 6×6×6 k-mesh, 5 steps): 5 s on 4 vCPUs (Intel Xeon).", "r²SCAN single point with band energies, 2 runs (2 atoms, 6×6×6 k-mesh): 6 s (bands at 12 k-points) and 7 s (bands at 68 k-points) on 4 vCPUs (Intel Xeon).", "Together these used 2.4 vCPU-minutes."]}}